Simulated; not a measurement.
{"formula": "Rb4NaPa3Se8", "space_group": "R-3m", "property": "effective masses", "method": {"name": "r²SCAN+rVV10 without spin–orbit coupling or phonons, as the bare bands' conductivity masses, averaged over each edge's carriers at 300 K", "program": "The DFT code and BoltzTraP2 26.3.1"}, "notes": ["A carrier's mass is the harmonic mean over directions.", "The distance to the next band is the least at one k-point, among the states within 0.1 eV of the edge.", "The masses are averaged over magnetic domains.", "The moments are held in their order, which a real crystal may have lost at 300 K. Another order, even of nearly the same energy, can halve or double a heavy mass.", "Values are capped at 50 mₑ. A heavier mass is only rough, and the interpolation's noise can make it far too light.", "The calculated cell is nearly 8 copies of a smaller one. That folds the bands, so the next band can be the same one, brought from another wavevector.", "In reality an actinide's 5f bands are much changed by spin–orbit coupling and by correlation, which are left out, so the figures for any edge that is made of them are only a rough guide.", "The remaining notes are on the crystal's structure and ground state.", "Few compounds of Pa have been made, so a missing competing phase is likelier than usual.", "A partly filled 5f shell has several states in r²SCAN, and a calculation can end in one that is up to 0.1 eV per atom above the lowest, with another gap and another ranking of the magnetic orders.", "r²SCAN puts the filled 5f levels of protactinium too high and the empty ones too low, so the real gap may be much wider than r²SCAN's.", "r²SCAN+rVV10 can choose the wrong magnetic order, or give one to a crystal that really has none."], "caution": "Some of these results are doubtful; see the notes after them.", "structure": {"cell": {"a": 8.583, "c": 23.678}, "sites": [["Rb", "3a", 0, 0, 0], ["Rb", "9e", 0.5, 0, 0], ["Na", "3b", 0, 0, 0.5], ["Pa", "9d", 0.5, 0, 0.5], ["Se", "6c", 0, 0, 0.2343], ["Se", "18h", 0.1599, 0.8401, 0.1003]], "relaxed_in": "r²SCAN+rVV10", "starting_structure": "a calculated one from the Alexandria database"}, "values": {"electron_mass_mₑ": 5.9, "electron_masses_by_direction_mₑ": {"in the ab plane": 6.1, "along c": 5.6}, "electron_density_of_states_mass_mₑ": 5.1, "effective_density_of_conduction_states_at_300_K_per_cm3": 2.9e+20, "distance_to_the_next_conduction_band_of_its_spin_eV": 0.0, "hole_mass_mₑ": "over 50", "hole_masses_by_direction_mₑ": {"in the ab plane": "over 50", "along c": "over 50"}, "hole_density_of_states_mass_mₑ": 17, "effective_density_of_valence_states_at_300_K_per_cm3": 1.8e+21, "distance_to_the_next_valence_band_of_its_spin_eV": 0.02}, "ground_state": {"method": "r²SCAN+rVV10", "program": "dft", "energy_above_hull_meV_per_atom": 21, "magnetic_order": "antiferromagnetic", "kind_of_order_is_decided_in_this_method": false}, "notes_on_the_results": {"notes": ["Holes: 210 mₑ in the ab plane and 240 along c, with a harmonic mean of 220. Their density-of-states mass, with all bands and valleys, is 17.2 mₑ. At the edge's own wavevector, the next band of its spin lies 0.05 eV lower. Among the states within 0.1 eV of the edge, that vertical distance falls to about 0.02 eV.", "The remaining notes are on the crystal's structure and ground state.", "The ground state's moments on protactinium are the spins alone, without the orbital moments that spin–orbit coupling brings. The real moments on protactinium, and their order, may be quite different, or they may vanish.", "In its magnetic order, a distortion strains the crystal by up to 0.5% and shifts atoms by up to 0.05 Å, which is averaged out in the structure that is given.", "The ground state's band edges weren't searched for again with spin–orbit coupling, so its gap with that may be too wide."], "on_the_method": {"known_error": "We have no test on magnets or on bands as narrow as its electrons' and holes', whose masses depend strongly on the functional, and whose real carriers often hop as small polarons."}}, "run_times": {"this_property": ["r²SCAN+rVV10 single point with band energies, 5 runs (32 atoms, 224 k-points, spin-polarised): from 6.3 min (bands at 22 k-points) to 23 min (bands at 320 k-points) on 16 vCPUs (Intel Xeon), summing to 80 min.", "BoltzTraP2, band interpolation and Boltzmann transport (32 atoms, 28 bands, 243 irreducible k-points): 6 s on 4 vCPUs (Intel Xeon).", "Together these used 21 vCPU-hours."]}}